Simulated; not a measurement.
{"formula": "CuNiF5", "space_group": "Immm", "property": "orbital make-up of the electronic states", "method": {"name": "r²SCAN+U (U = 3 eV on Cu and 2.4 eV on Ni), with Löwdin's projections of the states", "program": "our DFT code", "known_error": "In our tests on eleven compounds of Cr to Ni, VASP's U, which acts on other orbitals than our DFT code's, gave the d states 1 to 9 points more of the valence edge, in one made the lowest empty state another band's, and moved the d states' centre up by up to 0.4 eV and the anion's p down by up to 0.6 in the five where those were compared, while another choice of orbitals often changes a share by 10 to 60% of itself."}, "notes": ["Our DFT code projects the states on free atoms' orbitals, made orthogonal by Löwdin's method, and our own script averages over energy, so counts and shares are approximate.", "A shell's centre is the mean energy of the middle 80% of its filled states, over all its element's atoms, and its marks are the means around their 10% and 90% points. Its count includes its share of the bonds, so a formally empty shell has one too.", "What a shell has below the lowest energy that is counted, as in the 2s bands of N, O and F, is left out, so its count can be short.", "Energies are from the valence-band top, and states are counted down to −12 eV. A shell may have gaps between its marks, so its centre is a mean and needn't be a level. Weight in a distant band can pull a mark far out, and the centre too.", "The U lowers the filled states of the shell that it acts on and raises the empty ones, so these figures depend on its size.", "The shares of the highest filled and the lowest empty state are means over any states that are degenerate with them. Those within 0.3 eV can differ, since a flatter band nearby can outweigh that state.", "The rest of the states lies in shells that aren't named, such as most elements' outer s, or in no orbital, as between the atoms. Most metals' empty p shells aren't projected on, so their neighbours' counts and shares take in part of that weight.", "The remaining notes are on the crystal's structure and ground state.", "In our tests on five chlorides and bromides, the gap in r²SCAN with a U was up to 1.5 eV too narrow. We have tested no fluoride, whose gap may be several eV too narrow.", "r²SCAN+U can choose the wrong magnetic order, or give one to a crystal that really has none.", "Where Cu is beyond divalent, the gap and the moments can be false: r²SCAN with a U gave both to LaCuO₃, whose films are paramagnetic metals (Wang et al., arXiv:2504.07369, 2025)."], "caution": "The crystal's structure or ground state is in some doubt; see the notes after the results.", "structure": {"cell": {"a": 3.608, "b": 6.169, "c": 7.53}, "sites": [["Cu", "2a", 0, 0, 0], ["Ni", "2c", 0.5, 0.5, 0], ["F", "2b", 0, 0.5, 0.5], ["F", "4g", 0, 0.3079, 0], ["F", "4i", 0, 0, 0.2493]], "relaxed_in": "r²SCAN+U (U = 3 eV on Cu and 2.4 eV on Ni)", "starting_structure": "a calculated one from the Alexandria database"}, "values": {"filled_shells": {"Cu 3d": {"electrons_per_atom": 8.6, "centre_eV": -5.13, "lower_mark_eV": -7.2, "upper_mark_eV": -1.9}, "Ni 3d": {"electrons_per_atom": 8.1, "centre_eV": -1.95, "lower_mark_eV": -4.5, "upper_mark_eV": -0.2}, "F 2p": {"electrons_per_atom": 5.7, "centre_eV": -2.54, "lower_mark_eV": -5.4, "upper_mark_eV": -0.8}}, "shares_within_0.3_eV_of_the_valence_band_top_percent": {"Ni 3d": 55, "F 2p": 44, "Cu 3d": 1}, "shares_within_0.3_eV_of_the_conduction_band_bottom_percent": {"Cu 3d": 57, "F 2p": 36, "Ni 3d": 2, "the rest": 4}, "shares_of_the_highest_filled_state_percent": {"Ni 3d": 53, "F 2p": 47, "Cu 3d": 1}, "shares_of_the_lowest_empty_state_percent": {"Cu 3d": 57, "F 2p": 34, "Ni 3d": 3, "the rest": 6}}, "ground_state": {"method": "r²SCAN+U", "program": "our DFT code", "energy_above_hull_meV_per_atom": 76, "magnetic_order": "antiferromagnetic"}, "notes_on_the_results": {"notes": ["The remaining notes are on the crystal's structure and ground state.", "In its magnetic order, a distortion strains the crystal by up to 0.3% and shifts atoms by up to 0.02 Å, which is averaged out in the structure that is given."]}, "run_times": {"this_property": ["Our DFT code, r²SCAN+U single point with density of states (14 atoms, 144 k-points, 1,296-point k-mesh for the density of states, spin-polarised): 38 s on 16 vCPUs (Intel Xeon)."]}}